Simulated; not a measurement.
{"series": "The ions of Hf(NH2)₄₋ₙ(NMe2)ₙ, in the gas", "what_changes": "the number of NH2 ligands that NMe2 replaces, n", "about": "These values are gathered from the members' own records, and the series may have further members that aren't given here. A pair of members is compared in the methods that have both. The methods disagree on it if two put it in opposite orders, each by more than any stated margin, and it's otherwise too close to tell if one is within that margin. Signs are counted likewise. A percentage is null where the mean size is within the margin. Agreement between methods doesn't show that they're right.", "quantities": [{"quantity": "the vertical ionisation energy, in eV", "methods_and_checks": ["Single points in PySCF, in a triple-zeta basis with diffuse functions (quadruple zeta for CCSD(T)), on ωB97X-D3(BJ) structures, with a shared spin–orbit shift and, unless the value is vertical, zero-point energy. A member may never have been made. The check that follows covers only the members that are marked as within it. On 24 measured vertical ionisation energies of transition metals' compounds (d⁰ and d¹⁰ halides and oxides, metallocenes and two carbonyls), ωB97M-V is off by a mean of 0.22 eV (2.3%), which passes the limit of 5% that was set beforehand, as do its trends."], "members": [{"member": "Hf(NH2)4", "ωB97M-V": 9.04, "PBE0-D3(BJ)": 8.51, "r²SCAN-D4": 8.16, "B2GP-PLYP-D3(BJ)": 8.9, "CCSD(T)": 9.06}, {"member": "Hf(NH2)3(NMe2)", "ωB97M-V": 8.01, "PBE0-D3(BJ)": 7.79, "r²SCAN-D4": 7.58, "B2GP-PLYP-D3(BJ)": 8.03, "CCSD(T)": 8.13}, {"member": "Hf(NH2)2(NMe2)2", "ωB97M-V": 7.83, "PBE0-D3(BJ)": 7.47, "r²SCAN-D4": 7.19, "B2GP-PLYP-D3(BJ)": 7.82}, {"member": "Hf(NH2)(NMe2)3", "ωB97M-V": 7.64, "PBE0-D3(BJ)": 7.3, "r²SCAN-D4": 7.01, "B2GP-PLYP-D3(BJ)": 7.6}, {"member": "Hf(NMe2)4", "ωB97M-V": 7.58, "PBE0-D3(BJ)": 7.06, "r²SCAN-D4": 6.7, "B2GP-PLYP-D3(BJ)": 7.54}], "agreement": {"margin": 0.05, "all methods": {"on_each_member's_sign": {"agree": 5, "disagree": 0}, "on_each_pair's_order": {"agree": 10, "disagree": 0}}, "PBE0-D3(BJ) against ωB97M-V": {"on_each_member's_sign": {"agree": 5, "disagree": 0}, "on_each_pair's_order": {"agree": 10, "disagree": 0}, "mean_difference": -0.394, "mean_absolute_difference_as_percent_of_the_mean_size": 4.9, "mean_absolute_difference_in_changes_between_members_as_percent_of_their_mean_size": 24.3}, "r²SCAN-D4 against ωB97M-V": {"on_each_member's_sign": {"agree": 5, "disagree": 0}, "on_each_pair's_order": {"agree": 10, "disagree": 0}, "mean_difference": -0.692, "mean_absolute_difference_as_percent_of_the_mean_size": 8.6, "mean_absolute_difference_in_changes_between_members_as_percent_of_their_mean_size": 35.0}, "B2GP-PLYP-D3(BJ) against ωB97M-V": {"on_each_member's_sign": {"agree": 5, "disagree": 0}, "on_each_pair's_order": {"agree": 10, "disagree": 0}, "mean_difference": -0.042, "mean_absolute_difference_as_percent_of_the_mean_size": 0.6, "mean_absolute_difference_in_changes_between_members_as_percent_of_their_mean_size": 10.6}, "CCSD(T) against ωB97M-V": {"on_each_member's_sign": {"agree": 2, "disagree": 0}, "on_each_pair's_order": {"agree": 1, "disagree": 0}, "mean_difference": 0.07, "mean_absolute_difference_as_percent_of_the_mean_size": 0.8, "mean_absolute_difference_in_changes_between_members_as_percent_of_their_mean_size": 9.7}}}, {"quantity": "the adiabatic ionisation energy, in eV", "methods_and_checks": ["Single points in PySCF, in a triple-zeta basis with diffuse functions (quadruple zeta for CCSD(T)), on ωB97X-D3(BJ) structures, with a shared spin–orbit shift and, unless the value is vertical, zero-point energy. A member may never have been made. Each ion has the lowest form that any start reached. Other isomers weren't searched for, and may lie lower. The check that follows covers only the members that are marked as within it. On 23 measured adiabatic ionisation energies of transition metals' compounds (small oxides, carbonyls, Cp compounds and three monofluorides), ωB97M-V is off by a mean of 0.22 eV (2.9%), which passes the limit of 5% that was set beforehand, as do its trends."], "members": [{"member": "Hf(NH2)4", "ωB97M-V": 8.31, "PBE0-D3(BJ)": 8.03, "r²SCAN-D4": 7.88, "B2GP-PLYP-D3(BJ)": 8.26, "CCSD(T)": 8.33}, {"member": "Hf(NH2)3(NMe2)", "ωB97M-V": 7.21, "PBE0-D3(BJ)": 7.02, "r²SCAN-D4": 6.93, "B2GP-PLYP-D3(BJ)": 7.21, "CCSD(T)": 7.31}, {"member": "Hf(NH2)2(NMe2)2", "ωB97M-V": 7.09, "PBE0-D3(BJ)": 6.85, "r²SCAN-D4": 6.72, "B2GP-PLYP-D3(BJ)": 7.05}, {"member": "Hf(NH2)(NMe2)3", "ωB97M-V": 7.01, "PBE0-D3(BJ)": 6.77, "r²SCAN-D4": 6.62, "B2GP-PLYP-D3(BJ)": 6.95}, {"member": "Hf(NMe2)4", "ωB97M-V": 6.95, "PBE0-D3(BJ)": 6.75, "r²SCAN-D4": 6.57, "B2GP-PLYP-D3(BJ)": 6.89}], "agreement": {"margin": 0.05, "all methods": {"on_each_member's_sign": {"agree": 5, "disagree": 0}, "on_each_pair's_order": {"agree": 9, "disagree": 0, "too_close_to_tell": 1}}, "PBE0-D3(BJ) against ωB97M-V": {"on_each_member's_sign": {"agree": 5, "disagree": 0}, "on_each_pair's_order": {"agree": 9, "disagree": 0, "too_close_to_tell": 1}, "mean_difference": -0.23, "mean_absolute_difference_as_percent_of_the_mean_size": 3.1, "mean_absolute_difference_in_changes_between_members_as_percent_of_their_mean_size": 7.5}, "r²SCAN-D4 against ωB97M-V": {"on_each_member's_sign": {"agree": 5, "disagree": 0}, "on_each_pair's_order": {"agree": 9, "disagree": 0, "too_close_to_tell": 1}, "mean_difference": -0.37, "mean_absolute_difference_as_percent_of_the_mean_size": 5.1, "mean_absolute_difference_in_changes_between_members_as_percent_of_their_mean_size": 11.0}, "B2GP-PLYP-D3(BJ) against ωB97M-V": {"on_each_member's_sign": {"agree": 5, "disagree": 0}, "on_each_pair's_order": {"agree": 10, "disagree": 0}, "mean_difference": -0.042, "mean_absolute_difference_as_percent_of_the_mean_size": 0.6, "mean_absolute_difference_in_changes_between_members_as_percent_of_their_mean_size": 4.8}, "CCSD(T) against ωB97M-V": {"on_each_member's_sign": {"agree": 2, "disagree": 0}, "on_each_pair's_order": {"agree": 1, "disagree": 0}, "mean_difference": 0.06, "mean_absolute_difference_as_percent_of_the_mean_size": 0.8, "mean_absolute_difference_in_changes_between_members_as_percent_of_their_mean_size": 7.3}}}, {"quantity": "the adiabatic electron affinity, in eV", "methods_and_checks": ["Single points in PySCF, in a triple-zeta basis with diffuse functions (quadruple zeta for CCSD(T)), on ωB97X-D3(BJ) structures, with a shared spin–orbit shift and, unless the value is vertical, zero-point energy. A member may never have been made. Each ion has the lowest form that any start reached. Other isomers weren't searched for, and may lie lower. The check that follows covers only the members that are marked as within it. On 36 measured adiabatic electron affinities of transition metals' compounds (mostly oxides and carbonyls, with only two halides), ωB97M-V is off by a mean of 0.20 eV (9.8%), which passes the limit of 12% that was set beforehand, as do its trends."], "members": [{"member": "Hf(NH2)4", "note": "No form of Hf(NH2)4⁻ was found that holds its electron and lies less than 1 eV above Hf(NH2)4, in ωB97X-D3(BJ) and without zero-point energy."}, {"member": "Hf(NH2)3(NMe2)", "note": "No form of Hf(NH2)3(NMe2)⁻ was found that holds its electron and lies less than 1 eV above Hf(NH2)3(NMe2), in ωB97X-D3(BJ) and without zero-point energy."}, {"member": "Hf(NH2)2(NMe2)2", "note": "No form of Hf(NH2)2(NMe2)2⁻ was found that holds its electron and lies less than 1 eV above Hf(NH2)2(NMe2)2, in ωB97X-D3(BJ) and without zero-point energy."}, {"member": "Hf(NH2)(NMe2)3", "note": "In ωB97M-V the anion lies above the neutral and a free electron, so it's at best metastable.", "ωB97M-V": -0.77, "PBE0-D3(BJ)": -0.68, "r²SCAN-D4": -0.6, "B2GP-PLYP-D3(BJ)": -0.75}, {"member": "Hf(NMe2)4", "note": "In ωB97M-V the anion lies above the neutral and a free electron, so it's at best metastable.", "ωB97M-V": -0.72, "PBE0-D3(BJ)": -0.66, "r²SCAN-D4": -0.55, "B2GP-PLYP-D3(BJ)": -0.73}], "agreement": {"margin": 0.05, "all methods": {"on_each_member's_sign": {"agree": 2, "disagree": 0}, "on_each_pair's_order": {"agree": 0, "disagree": 0, "too_close_to_tell": 1}}, "PBE0-D3(BJ) against ωB97M-V": {"on_each_member's_sign": {"agree": 2, "disagree": 0}, "on_each_pair's_order": {"agree": 0, "disagree": 0, "too_close_to_tell": 1}, "mean_difference": 0.075, "mean_absolute_difference_as_percent_of_the_mean_size": 10.1, "mean_absolute_difference_in_changes_between_members_as_percent_of_their_mean_size": 60.0}, "r²SCAN-D4 against ωB97M-V": {"on_each_member's_sign": {"agree": 2, "disagree": 0}, "on_each_pair's_order": {"agree": 0, "disagree": 0, "too_close_to_tell": 1}, "mean_difference": 0.17, "mean_absolute_difference_as_percent_of_the_mean_size": 22.8, "mean_absolute_difference_in_changes_between_members_as_percent_of_their_mean_size": 0.0}, "B2GP-PLYP-D3(BJ) against ωB97M-V": {"on_each_member's_sign": {"agree": 2, "disagree": 0}, "on_each_pair's_order": {"agree": 0, "disagree": 0, "too_close_to_tell": 1}, "mean_difference": 0.005, "mean_absolute_difference_as_percent_of_the_mean_size": 2.0, "mean_absolute_difference_in_changes_between_members_as_percent_of_their_mean_size": 60.0}}}, {"quantity": "the peak of the total cross section for ionisation by electrons, in Å²", "methods_and_checks": ["The binary-encounter-Bethe (BEB) model, on PySCF's Hartree–Fock orbitals with its threshold moved to DFT's ionisation energy, or on G₀W₀'s levels from ωB97X-D3(BJ). Both have core potentials beyond Ne. On 1 measured peak cross section of a transition metal's compound, BEB on Hartree–Fock's levels is off by 0.30 Å² (2.0%), but that is too few to judge."], "members": [{"member": "Hf(NH2)4", "BEB on Hartree–Fock's levels": 15.0, "BEB on G₀W₀'s levels": 16.9}, {"member": "Hf(NH2)3(NMe2)", "BEB on Hartree–Fock's levels": 19.9, "BEB on G₀W₀'s levels": 22.8}, {"member": "Hf(NH2)2(NMe2)2", "BEB on Hartree–Fock's levels": 25.0, "BEB on G₀W₀'s levels": 28.8}, {"member": "Hf(NH2)(NMe2)3", "BEB on Hartree–Fock's levels": 30.2, "BEB on G₀W₀'s levels": 34.8}, {"member": "Hf(NMe2)4", "BEB on Hartree–Fock's levels": 35.7, "BEB on G₀W₀'s levels": 40.8}], "agreement": {"BEB on G₀W₀'s levels against BEB on Hartree–Fock's levels": {"on_each_member's_sign": {"agree": 5, "disagree": 0}, "on_each_pair's_order": {"agree": 10, "disagree": 0}, "mean_difference": 3.66, "mean_absolute_difference_as_percent_of_the_mean_size": 14.5, "mean_absolute_difference_in_changes_between_members_as_percent_of_their_mean_size": 15.7}}}, {"quantity": "the mean static electronic polarisability, in Å³", "methods_and_checks": ["ωB97M-V without its VV10 term, in PySCF, with all electrons in x2c-TZVPPall and diffuse functions. The polarisability is the electronic part alone, from the dipole in small static fields. The check that follows covers only the members that are marked as within it. On 16 measured polarisabilities (of hydrides, halides, three metallocenes and OsO4), ωB97M-V is off by a mean of 0.31 Å³ (3.6%), which passes the limit of 6% that was set beforehand, as do its trends."], "members": [{"member": "Hf(NH2)4", "ωB97M-V": 11.9}, {"member": "Hf(NH2)3(NMe2)", "ωB97M-V": 15.8}, {"member": "Hf(NH2)2(NMe2)2", "ωB97M-V": 19.6}, {"member": "Hf(NH2)(NMe2)3", "ωB97M-V": 23.5}, {"member": "Hf(NMe2)4", "ωB97M-V": 27.3}]}]}